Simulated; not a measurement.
{"formula": "TiGeSb", "space_group": "P4/nmm", "property": "surface energy and work function", "of": {"face": "(0 0 1)", "termination": "Sb, with Ti at 1.13 Å beneath it as cut"}, "method": {"name": "r²SCAN on a slab", "program": "dft", "known_error": "In our r²SCAN tests, work functions were 0.2 eV too low on average and up to 0.7 (37 faces of 16 crystals), and five elements' mean surface energies within 21% of measurement; compounds' are untested."}, "notes": ["The surface stress is rough: in our test on one face of a metal, it went from 0.8 to 1.9 N/m with the mesh and the thickness.", "The cut breaks 14.6 Ti–Sb (3.04 Å) bonds per nm², for the two new faces together.", "The slab is bare and stoichiometric. A learned potential (PET-OMat) chose its cut and starting positions, from which r²SCAN relaxed it. A reconstruction may have been missed, and no other thickness was tried.", "The values leave out spin–orbit coupling."], "values": {"surface_energy_J_per_m2": 0.89, "work_function_eV": 4.73, "tensile_surface_stress_averaged_over_directions_N_per_m": 0.5, "outer_atoms_move_out_from_slab_middle_A": {"Sb": -0.11}}, "structure": {"origin_choice": 2, "cell": {"a": 3.7, "c": 8.246}, "sites": [["Ti", "2c", 0.25, 0.25, 0.247], ["Ge", "2a", 0.75, 0.25, 0], ["Sb", "2c", 0.25, 0.25, 0.6161]], "relaxed_in": "r²SCAN", "starting_structure": "a measured one from the Crystallography Open Database", "slab": {"atoms": 12, "thickness_A": 16.5, "surface_cell": {"a": 3.7, "b": 3.7, "gamma": 90.0}}}, "ground_state": {"method": "r²SCAN", "program": "dft", "energy_above_hull_meV_per_atom": 0, "magnetic_order": "none"}, "run_times": {"this_property": ["The learned potential PET-OMat, first guess at the structure, which DFT may not use (6 atoms): 8 s on 4 vCPUs (AMD EPYC).", "The learned potential PET-OMat, screening and relaxations of candidate slabs, 3 runs (at most 112 atoms): from 35 s (1 face) to 94 s (12 faces) on 16 vCPUs, summing to 2.8 min.", "r²SCAN relaxation in a fixed cell (12 atoms, 100 k-points, cell with vacuum, 5 steps): 38 s on 4 vCPUs (Intel Xeon 6975P-C).", "r²SCAN relaxation in a fixed cell, 3 runs (cell with vacuum, 5 steps): from 32 s (24 atoms, 50 k-points) to 2.2 min (48 atoms, 30 k-points) on 16 vCPUs (AMD EPYC), summing to 3.6 min.", "r²SCAN single point, 4 runs: from 11 s to 44 s (both of those: 6 atoms, 1,800 k-points) on 4 vCPUs, summing to 1.9 min.", "r²SCAN single point, 4 runs: from 19 s (12 atoms, 1,080 k-points) to 1.8 min (48 atoms, 60 k-points, cell with vacuum) on 16 vCPUs (AMD EPYC), summing to 3.2 min.", "Together these used 2.7 vCPU-hours.", "These runs were for 4 cuts of its faces together."]}}